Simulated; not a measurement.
{"formula": "Pd8Ga", "space_group": "I4/mmm", "property": "Bader charges", "method": {"name": "r²SCAN, with Bader's analysis of the density", "program": "our DFT code", "known_error": "In our tests on over 100 crystals, our DFT code's and VASP's mean charges of an element differed by 0.01 e in the median, and by about 0.3 e at most, in perchlorates, where our DFT code's match a calculation with all the electrons."}, "notes": ["A Bader charge is not an oxidation state: in a salt it's usually smaller, and in an alloy it also counts how the atoms share the space.", "Our own script averages the atoms' charges, and gives any maximum of the density on a bond between two like atoms of a non-metal or metalloid to those atoms.", "Electrons between the atoms, as in an electride, count as an atom's unless the density has a maximum there."], "structure": {"cell": {"a": 8.274, "c": 3.884}, "sites": [["Pd", "8h", 0.3362, 0.3362, 0], ["Pd", "8i", 0.3307, 0, 0], ["Ga", "2a", 0, 0, 0]], "relaxed_in": "r²SCAN", "starting_structure": "a calculated one from the Open Quantum Materials Database"}, "values": {"mean_charges_e": {"Pd": -0.09, "Ga": 0.75}, "mean_basin_volumes_Å3": {"Pd": 15.2, "Ga": 11.6}}, "ground_state": {"method": "r²SCAN", "program": "our DFT code", "energy_above_hull_meV_per_atom": 12, "magnetic_order": "none"}, "run_times": {"this_property": ["Our DFT code, r²SCAN single point with Bader charges (9 atoms, 648 k-points): 28 s on 4 vCPUs (AMD EPYC)."]}}